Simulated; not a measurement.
{"formula": "TiPdSi", "space_group": "P2_1/m", "property": "Bader charges", "method": {"name": "r²SCAN, with Bader's analysis of the density", "program": "our DFT code", "known_error": "In our tests on over 100 crystals, our DFT code's and VASP's mean charges of an element differed by 0.01 e in the median, and by about 0.3 e at most, in perchlorates, where our DFT code's match a calculation with all the electrons."}, "notes": ["Sites are numbered by element in the order of the structure's list, and are given only where an element's atoms differ by 0.05 e or more.", "A Bader charge is not an oxidation state: in a salt it's usually smaller, and in an alloy it also counts how the atoms share the space.", "Our own script averages the atoms' charges, and gives any maximum of the density on a bond between two like atoms of a non-metal or metalloid to those atoms.", "Electrons between the atoms, as in an electride, count as an atom's unless the density has a maximum there."], "caution": "The crystal's structure or ground state is in some doubt; see the notes after the results.", "values": {"mean_charges_e": {"Ti": 1.44, "Pd": -1.04, "Si": -0.4}, "charges_of_unlike_sites_e": {"Pd1": -0.94, "Pd2": -1.05, "Pd3": -1.12, "Si1": -0.27, "Si2": -0.5, "Si3": -0.44}, "mean_basin_volumes_Å3": {"Ti": 10.4, "Pd": 18.1, "Si": 15.6}}, "structure": {"cell": {"a": 6.407, "b": 3.768, "c": 10.985, "beta": 90.23}, "sites": [["Ti", "2e", 0.0236, 0.25, 0.2098], ["Ti", "2e", 0.5315, 0.25, 0.1182], ["Ti", "2e", 0.6528, 0.25, 0.4208], ["Pd", "2e", 0.0093, 0.25, 0.5922], ["Pd", "2e", 0.1463, 0.25, 0.9592], ["Pd", "2e", 0.6303, 0.25, 0.7056], ["Si", "2e", 0.2473, 0.25, 0.4173], ["Si", "2e", 0.2671, 0.25, 0.751], ["Si", "2e", 0.7532, 0.25, 0.9139]], "relaxed_in": "r²SCAN", "starting_structure": "a calculated one from the Alexandria database"}, "ground_state": {"method": "r²SCAN", "program": "our DFT code", "energy_above_hull_meV_per_atom": 10, "magnetic_order": "none"}, "notes_on_the_results": {"notes": ["The remaining notes are on the crystal's structure and ground state.", "The crystal lies 10 meV per atom above another structure of this formula, one from the Materials Project in space group Pnma."]}, "run_times": {"this_property": ["Our DFT code, r²SCAN single point with Bader charges (18 atoms, 336 k-points): 27 s on 16 vCPUs (AMD EPYC)."]}}